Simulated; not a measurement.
{"material": "amorphous SiO₂/largely crystalline HfO₂ with an oxide layer of Mo, at 3.6×10¹⁴ cations/cm²", "family": "thinner and thicker dipole layers between amorphous silica and largely crystalline hafnia", "design": {"dopant": "Mo", "codopant": null, "share": 50, "cations": 4}, "added_cations_1e14_per_cm2": {"Mo": 3.63}, "method": "Learned potentials made this structure. NEP89 quenched the two films, and PET-MAD relaxed them, and then, with every mass set to 25 u, melted the middle of the stack at 5000 K, held it at 3200 K for 4.5 ps, cooled it to 1400 K in 9 ps and then to 100 K, and relaxed it. r²SCAN at 500 eV (PAW, Γ point, dipole correction) then relaxed it for up to 12 steps, towards 0.12 eV/Å. Atoms tagged 0 stayed where the potentials put them, and those tagged 2 moved as one body. The undoped stacks' and crystalline oxides' values were calculated beforehand in the DFT code, with the same PAW files. A threshold shift is the vacuum step of a blank, which is the same stack with a layer of HfO₂, less this stack's. The blank's layer has as many cations as this one. What HSE06 adds to the blank is taken from a blank with eight. No cell was tested for whether bonds still join the silica to the hafnia.", "check_against_measurements": "At this dose the method failed its check. With La, Al and Y, mean shifts from the blank were 0.165 V off, where predicting no shift gives 0.166, though the three came out in the measured order. From the stack with no layer, which wasn't the check's zero, they were 0.05 V off. The measured values were interpolated or scaled from other doses, and the other elements and quantities are unchecked at this one. No measured shift was compared for Mo.", "limits": "There is no silicon channel, gate metal or fixed charge, and the layer was put at the interface by hand. The potentials have no explicit long-range electrostatics. PET-MAD's energies favour large dipoles more than r²SCAN's do, so it probably exaggerates differences between layers. The slab's free faces can set its gap. The melt's height is fixed by an assumed volume for each oxide, which the added thickness mostly repeats.", "note": "This is one small glass. Its step scatters from glass to glass by 0.6 to 1.2 V, depending on the layer, so only the mean of many is a prediction. A state's shares are as the DFT code divides it among the atoms, and another division would give other shares.", "zero_of_the_shifts": "The blank only adds HfO₂ to HfO₂, which should shift nothing, yet its vacuum step lies 0.21 ± 0.05 V from that of the stack with no layer, for an unknown cause. So the zero of these shifts is unsure by about that much, and those from the blank were mostly more negative than the measured ones. This layer's mean shift is negative from the blank and positive from the stack with no layer, so the calculation doesn't show which way it moves a threshold.", "r2SCAN": {"vacuum_step_hafnia_less_silica_eV": -1.232, "slab_gap_eV": 2.143, "highest_filled_state_shares": {"O": 0.95, "Si": 0.0, "Hf": 0.05, "Mo": 0.0}, "lowest_empty_state_shares": {"O": 0.37, "Si": 0.0, "Hf": 0.05, "Mo": 0.59}, "threshold_shift_V": -1.014, "largest_force_left_eV_per_angstrom": 0.055, "dopants": {"Mo": {"effective_coordination_number": 4.19, "oxygen_bond_angstrom": 1.798, "share_of_its_oxygens_on_Si": 0.11, "share_of_its_oxygens_on_Hf": 0.83}}, "Si_O_Si_bridges": 45, "oxygens_on_one_Si": 6, "O_O_bonds": 0}, "structure_from_the_learned_potentials": {"cell_angstrom": [10.5, 10.5, 29.0], "elements": "O O O O Si Si O Si Si Si Si O O Si O O O O Si O O O Si O O O Si Si O Si Si Si Si O O O O Si O O O Si O Si O O O O Si O O O O O O Si Si O Si O O O O O Si O O O O Si O O Hf O O O O O O O O O O O O O O Hf O Hf O Hf O O Hf O O O O O Hf Hf O Hf O O O O O Hf O Hf Hf Hf O Hf O Hf O Hf O O O O O O Hf Hf Hf O Hf O O O Hf Hf Hf O O O O Hf Hf O O O Mo Mo O O O O O O Mo O O Mo O O", "tags": "1110011010111111010010010010010001010111011110111000001101001110101001011121111211222112221122121211212122222221122212121212111222121121211211121111111111111111", "positions_angstrom": [[0.913, 3.694, 10.871], [2.503, 0.734, 18.582], [2.226, 8.287, 12.008], [1.158, 9.436, 7.414], [10.282, 9.322, 8.22], [6.118, 7.404, 12.449], [9.348, 5.788, 12.707], [3.871, 9.848, 6.728], [10.043, 2.913, 11.221], [7.702, 5.45, 6.68], [4.016, 0.157, 9.649], [3.628, 7.005, 10.293], [9.882, 9.971, 12.362], [0.05, 0.221, 13.638], [1.071, 4.77, 14.136], [8.785, 3.827, 14.911], [6.388, 6.367, 6.48], [1.388, 1.076, 13.054], [8.786, 3.986, 9.073], [4.925, 8.612, 6.558], [10.192, 4.806, 8.952], [4.45, 1.598, 9.05], [5.206, 7.167, 7.241], [7.958, 0.12, 10.639], [5.641, 7.363, 8.806], [8.546, 9.056, 5.64], [2.465, 6.802, 11.39], [4.771, 2.083, 7.536], [7.656, 3.997, 5.945], [1.004, 4.951, 9.828], [1.164, 9.407, 5.802], [3.706, 4.853, 8.136], [9.131, 0.048, 6.043], [4.849, 4.903, 9.308], [3.899, 6.18, 7.201], [8.637, 3.491, 10.567], [9.299, 10.493, 7.673], [8.617, 2.566, 13.851], [4.169, 1.935, 12.79], [3.264, 7.403, 18.029], [9.624, 7.906, 7.76], [9.565, 10.452, 10.856], [2.506, 7.719, 14.476], [5.682, 1.615, 13.451], [5.366, 9.983, 10.268], [0.422, 7.996, 5.394], [3.38, 10.116, 13.514], [3.008, 5.808, 12.551], [5.077, 6.374, 9.965], [3.931, 3.467, 7.305], [6.352, 2.299, 7.404], [4.395, 0.877, 6.493], [0.125, 0.099, 5.337], [2.744, 9.601, 5.544], [10.217, 1.42, 10.681], [2.949, 0.84, 12.522], [9.46, 7.758, 6.124], [2.551, 1.902, 16.098], [7.792, 2.586, 6.751], [8.871, 6.288, 5.904], [5.943, 6.25, 11.33], [6.152, 0.276, 12.669], [7.01, 8.536, 11.76], [8.246, 1.367, 5.761], [6.607, 10.031, 11.308], [8.867, 2.793, 7.962], [2.998, 0.425, 10.922], [2.251, 5.004, 8.835], [7.91, 5.144, 8.285], [3.212, 8.554, 13.263], [3.472, 9.816, 8.316], [10.306, 9.456, 9.82], [9.742, 0.707, 19.424], [2.996, 4.443, 17.937], [1.514, 9.431, 23.661], [6.85, 8.891, 15.998], [8.242, 4.089, 18.184], [7.087, 2.516, 13.308], [5.728, 5.804, 19.711], [6.757, 5.933, 23.663], [3.36, 9.374, 20.059], [5.747, 2.481, 19.986], [1.829, 7.681, 21.844], [9.572, 9.436, 23.611], [9.568, 5.94, 23.618], [8.481, 7.667, 18.074], [5.194, 1.286, 17.769], [5.609, 0.683, 23.232], [4.359, 4.19, 21.651], [8.201, 5.937, 22.141], [0.634, 5.563, 19.213], [0.982, 8.018, 15.845], [4.359, 0.684, 21.646], [7.084, 4.185, 21.848], [4.57, 7.774, 19.545], [7.084, 0.685, 21.847], [3.167, 5.937, 19.971], [4.315, 5.943, 23.609], [5.944, 7.542, 17.908], [8.015, 0.684, 18.08], [5.613, 4.185, 23.235], [4.321, 0.726, 19.582], [7.083, 7.685, 21.85], [4.427, 4.125, 19.554], [1.832, 0.683, 21.844], [9.611, 0.685, 21.657], [9.571, 2.435, 23.612], [6.758, 9.435, 23.663], [1.829, 4.187, 21.838], [2.947, 9.433, 22.127], [4.316, 9.436, 23.6], [9.919, 7.863, 19.503], [2.976, 5.58, 14.522], [0.366, 0.683, 23.238], [9.61, 4.187, 21.658], [5.608, 7.684, 23.236], [0.038, 0.622, 17.288], [0.367, 4.184, 23.239], [7.25, 5.901, 16.311], [0.364, 7.682, 23.242], [0.362, 9.577, 19.578], [1.513, 5.93, 23.662], [9.357, 1.184, 14.286], [1.514, 2.437, 23.655], [5.473, 1.611, 15.047], [1.88, 6.024, 16.274], [4.445, 2.692, 16.324], [2.949, 5.935, 22.13], [8.199, 9.435, 22.14], [4.316, 2.436, 23.6], [7.264, 5.936, 18.439], [6.758, 2.434, 23.659], [2.324, 9.476, 16.514], [3.262, 2.516, 20.051], [8.201, 2.434, 22.138], [9.742, 4.013, 19.591], [2.948, 2.436, 22.125], [5.584, 3.845, 17.706], [8.39, 9.358, 19.936], [9.611, 7.682, 21.657], [8.589, 5.961, 20.004], [6.956, 2.413, 18.476], [7.217, 9.284, 18.157], [4.358, 7.683, 21.648], [4.7, 7.988, 12.964], [0.298, 2.425, 19.266], [2.114, 6.03, 18.164], [6.335, 7.22, 15.607], [5.716, 9.577, 19.41], [0.675, 7.572, 17.796], [4.648, 6.796, 15.51], [1.098, 6.306, 10.704], [0.376, 9.614, 14.756], [4.113, 4.122, 15.017], [1.77, 0.568, 17.045], [9.715, 3.108, 12.774], [6.839, 6.921, 13.836], [9.859, 5.24, 14.209], [8.393, 2.378, 20.049], [9.932, 6.733, 15.204]]}, "structure_after_r2SCAN": {"cell_angstrom": [10.5, 10.5, 29.0], "elements": "O O O O Si Si O Si Si Si Si O O Si O O O O Si O O O Si O O O Si Si O Si Si Si Si O O O O Si O O O Si O Si O O O O Si O O O O O O Si Si O Si O O O O O Si O O O O Si O O Hf O O O O O O O O O O O O O O Hf O Hf O Hf O O Hf O O O O O Hf Hf O Hf O O O O O Hf O Hf Hf Hf O Hf O Hf O Hf O O O O O O Hf Hf Hf O Hf O O O Hf Hf Hf O O O O Hf Hf O O O Mo Mo O O O O O O Mo O O Mo O O", "tags": "1110011010111111010010010010010001010111011110111000001101001110101001011121111211222112221122121211212122222221122212121212111222121121211211121111111111111111", "positions_angstrom": [[0.926, 3.628, 10.844], [2.634, 0.489, 18.692], [2.284, 8.181, 12.107], [1.158, 9.436, 7.414], [10.282, 9.322, 8.22], [6.191, 7.303, 12.474], [9.491, 5.688, 12.761], [3.871, 9.848, 6.728], [10.061, 2.846, 11.204], [7.702, 5.45, 6.68], [4.061, 0.138, 9.649], [3.669, 6.956, 10.356], [9.971, 9.891, 12.392], [0.16, 0.098, 13.686], [1.181, 4.617, 14.199], [8.898, 3.704, 14.946], [6.388, 6.367, 6.48], [1.483, 0.964, 13.103], [8.786, 3.986, 9.073], [4.925, 8.612, 6.558], [10.188, 4.819, 8.99], [4.45, 1.598, 9.05], [5.206, 7.167, 7.241], [8.018, 0.046, 10.691], [5.641, 7.363, 8.806], [8.546, 9.056, 5.64], [2.523, 6.707, 11.464], [4.771, 2.083, 7.536], [7.656, 3.997, 5.945], [1.018, 4.92, 9.847], [1.164, 9.407, 5.802], [3.706, 4.853, 8.136], [9.131, 0.048, 6.043], [4.864, 4.893, 9.292], [3.899, 6.18, 7.201], [8.66, 3.441, 10.558], [9.299, 10.493, 7.673], [8.715, 2.443, 13.889], [4.248, 1.835, 12.853], [3.404, 7.206, 18.129], [9.624, 7.906, 7.76], [9.624, 10.381, 10.896], [2.623, 7.58, 14.552], [5.755, 1.493, 13.511], [5.434, 9.976, 10.242], [0.422, 7.996, 5.394], [3.473, 10.005, 13.56], [3.082, 5.702, 12.609], [5.112, 6.351, 9.971], [3.931, 3.467, 7.305], [6.352, 2.299, 7.404], [4.395, 0.877, 6.493], [0.125, 0.099, 5.337], [2.744, 9.601, 5.544], [10.257, 1.35, 10.688], [3.038, 0.733, 12.57], [9.46, 7.758, 6.124], [2.663, 1.722, 16.221], [7.792, 2.586, 6.751], [8.871, 6.288, 5.904], [5.997, 6.178, 11.322], [6.201, 0.17, 12.693], [7.036, 8.452, 11.753], [8.246, 1.367, 5.761], [6.65, 9.956, 11.315], [8.867, 2.793, 7.962], [3.08, 0.355, 10.96], [2.251, 5.004, 8.835], [7.91, 5.144, 8.285], [3.298, 8.438, 13.339], [3.472, 9.816, 8.316], [10.336, 9.409, 9.822], [9.886, 0.485, 19.515], [3.108, 4.249, 17.991], [1.687, 9.207, 23.752], [6.975, 8.703, 16.083], [8.377, 3.878, 18.264], [7.169, 2.383, 13.391], [5.874, 5.586, 19.796], [6.929, 5.709, 23.754], [3.517, 9.149, 20.151], [5.898, 2.267, 20.073], [2.001, 7.457, 21.935], [9.744, 9.212, 23.702], [9.741, 5.716, 23.709], [8.631, 7.443, 18.149], [5.313, 1.097, 17.847], [5.782, 0.46, 23.323], [4.532, 3.967, 21.742], [8.374, 5.713, 22.232], [0.763, 5.382, 19.303], [1.109, 7.868, 15.921], [4.531, 0.46, 21.736], [7.257, 3.962, 21.939], [4.721, 7.563, 19.629], [7.256, 0.461, 21.938], [3.301, 5.719, 20.055], [4.487, 5.719, 23.7], [6.091, 7.332, 17.993], [8.148, 0.469, 18.172], [5.785, 3.961, 23.326], [4.468, 0.508, 19.662], [7.255, 7.461, 21.941], [4.553, 3.921, 19.633], [2.005, 0.46, 21.934], [9.784, 0.461, 21.748], [9.743, 2.211, 23.703], [6.93, 9.211, 23.754], [2.002, 3.963, 21.929], [3.119, 9.209, 22.218], [4.488, 9.212, 23.691], [10.063, 7.626, 19.592], [3.094, 5.43, 14.59], [0.539, 0.459, 23.329], [9.783, 3.963, 21.749], [5.781, 7.46, 23.327], [0.168, 0.342, 17.394], [0.54, 3.96, 23.33], [7.375, 5.726, 16.358], [0.537, 7.458, 23.333], [0.489, 9.346, 19.692], [1.686, 5.706, 23.753], [9.479, 1.08, 14.336], [1.686, 2.213, 23.746], [5.542, 1.448, 15.105], [2.023, 5.875, 16.334], [4.544, 2.524, 16.414], [3.122, 5.711, 22.221], [8.372, 9.211, 22.23], [4.489, 2.212, 23.69], [7.399, 5.722, 18.508], [6.93, 2.211, 23.75], [2.48, 9.293, 16.578], [3.41, 2.309, 20.125], [8.374, 2.211, 22.229], [9.878, 3.8, 19.673], [3.121, 2.212, 22.216], [5.711, 3.648, 17.797], [8.53, 9.127, 20.021], [9.784, 7.458, 21.748], [8.722, 5.742, 20.086], [7.094, 2.203, 18.566], [7.365, 9.067, 18.239], [4.531, 7.459, 21.738], [4.781, 7.872, 13.022], [0.428, 2.213, 19.32], [2.251, 5.842, 18.246], [6.467, 7.046, 15.65], [5.861, 9.372, 19.482], [0.835, 7.388, 17.876], [4.776, 6.629, 15.556], [1.149, 6.229, 10.781], [0.508, 9.482, 14.796], [4.203, 3.958, 15.11], [1.902, 0.361, 17.149], [9.753, 2.999, 12.766], [6.934, 6.804, 13.845], [9.979, 5.116, 14.263], [8.544, 2.169, 20.136], [10.053, 6.589, 15.282]]}, "run_times": ["melt and quench of 2 cells with the learned potential PET-MAD, 64 runs (160 atoms): 2,015 to 5,347 s each on 4 vCPUs (AMD EPYC, Intel Xeon).", "r²SCAN relaxation, 128 runs (160 atoms): 120 to 696 s each on 16 vCPUs (AMD EPYC, Intel Xeon).", "HSE06 single point, 4 runs (160 atoms): 704 to 788 s each on 16 vCPUs (AMD EPYC, Intel Xeon)."]}